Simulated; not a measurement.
{"step": "Mo(OH)Cl4* → MoCl4* + OH*", "face": "tetragonal MoSi₂(110)", "about": "Part of a network of reactions for the thermal atomic layer deposition of MoSi2 on itself. The slab was cut from the crystal at rev-vdW-DF2's lattice (a = 3.215, c = 7.867 Å), and is 6.8 Å thick, with its lowest 50% of atoms held and Mo and Si outermost. In rev-vdW-DF2 its surface energy is 8% above that of the lowest face that was tried, (112), at chemical potentials midway between those of the film's equilibria with its two neighbouring solids. In rev-vdW-DF2's tests of this slab with Cl, CO and an adatom, a finer k-mesh than the energies' moved an energy of adsorption by up to 0.005 eV (0.2%), a wider cell (where the site was the same) by 0.007 eV (0.3%), and more held layers by 0.04 eV (2.1%), where the percentages are of those energies' mean size. The film is taken to be this form of the crystal, though it may grow in another, or be amorphous.", "method": "Plane-wave PAW DFT in our DFT code. rev-vdW-DF2 made the structures and vibrations, from starts that learned potentials proposed, and r²SCAN+rVV10, optB88-vdW and RPBE are single points on those structures. optB88-vdW is close kin to rev-vdW-DF2, so their agreement shows little, and RPBE has no dispersion, so it binds large fragments too weakly. A star marks what is adsorbed. Each fragment is alone in its cell on a clean face, where a film that grows is crowded and rough. Energies are electronic, with no zero-point energy unless they say so. The slab is Mo28Si56, with its lowest 42 atoms held, in a cell of 1.25 nm² by 25 Å, with a dipole correction. Its k-mesh is 2×2 shifted for structures and 3×3 for energies, which are extrapolated from a Gaussian smearing of 0.2 eV. Each energy had a search for lower electronic states. rev-vdW-DF2's also tested for a magnet, and the other methods have spin only where it found one. Wavenumbers are with the slab held still, so by the reduced mass the stretch of a bond to one of its atoms is too low, by up to about half where that atom is much the lighter. Reactants and products are each at their lowest found, and apart, from runs that aren't among those timed here. For a metal complex that any cycle doses, a whole silane, H2, O2, O3 and N2O, that is only among the forms in which it lands from the gas. Atoms count as bonded within 1.22 times the sum of their covalent radii plus 0.1 Å, and hollows of different stacking aren't told apart.", "search": "The learned potential PET-MAD began 18 scans and 40 guesses with the bonds half made, and refined the lowest, which it also tried at 24 other places. Another learned potential climbed from 32 copies of the lowest tops. DFT tried 3 of the lowest paths, and a lower one may exist. Moves between sites and conformers are taken to be faster than the step. One calculator jumped between all these structures, which is the likely cause of any warning on its trajectory's energy.", "known_errors": ["Against 15 barriers of small molecules on Ru, Rh, Ir and NiAl, derived from measurements (three are those of functionals that match molecular beams, one of them RPBE), the mean absolute error was 0.41 eV (46% of the mean size) in rev-vdW-DF2, 0.50 (55%) in r²SCAN+rVV10, 0.35 (39%) in optB88-vdW and 0.16 (18%) in RPBE. On average rev-vdW-DF2 put the 7 from the gas 0.56 eV (77%) too low, the 5 splittings on the surface 0.29 eV (31%) too low and the 3 recombinations 0.28 eV (22%) too high. In rev-vdW-DF2, 29 differences between them of over 0.2 eV (0.87 on average) were 58% off, and 86% had the right sign. So rev-vdW-DF2 missed our pass mark (0.2 eV and 25%, with differences under 50% off and 85% right in sign). RPBE met it. Trends between faces are barely tested. No measured case had a halogen, a precursor or a large ligand, or was on Mo or a silicide.", "In all 26 whole reactions that were checked against tabulated enthalpies (of metal halides, carbonyls and RuO₄), all four methods put the way from the gaseous precursor to the film too far uphill, by a mean 1.6 to 1.9 eV a molecule (47% to 57% of the mean size). Their spread doesn't show this error, and how it's shared among the steps is unknown.", "A random 162 steps were searched again on PET-MAD alone, about three times as hard and from another seed. In rev-vdW-DF2 its top was over 0.1 eV lower (about 14% of a typical barrier) in 24, and that much higher in 11. Only 10 of the lower ones were converged saddles that lead to the products, and those were at most 0.5 eV lower.", "As a test of the program alone, VASP made r²SCAN+rVV10 single points on the same structures for 1099 steps of smaller fragments without spin. Its barriers differed from our DFT code's by a mean 0.004 eV (0.6% of their mean size), and by at most 0.03."], "outcome": "The top is a saddle that was converged on DFT's forces, with a negative curvature along its mode. DFT relaxations from its two sides gave the structures before and after it. Those could stop at 0.05 eV/Å, so either may be a shelf and no true minimum.", "top_above_the_reactants_eV": {"rev-vdW-DF2": 0.84, "r²SCAN+rVV10": 0.84, "optB88-vdW": 0.81, "RPBE": 0.65, "range": "0.19 eV, 24% of their mean size (0.03 eV without RPBE)"}, "reaction_energy_eV": {"rev-vdW-DF2": -0.35, "r²SCAN+rVV10": -0.44, "optB88-vdW": -0.34, "RPBE": -0.28, "range": "0.16 eV, 45% of their mean size (0.10 eV without RPBE)", "signs": "agree"}, "rates": {"about": "By transition-state theory, at kT/h over the highest in free energy of the top and the two sides, with no tunnelling, diffusion or count of equivalent paths. Where two fragments meet, a constant is per site, and is to be multiplied by both coverages. The adsorbate's atoms vibrate harmonically on a rigid slab, with imaginary modes and those under 50 cm⁻¹ raised to that, which understates the entropy of what is loosely bound.", "°C": [200, 300, 400], "forward": {"rev-vdW-DF2_zero_point_change_to_the_top_eV": -0.03, "rev-vdW-DF2_prefactor_over_the_top_at_300_°C_per_s": "1.1e+13", "log10_rate_constant_per_s": {"rev-vdW-DF2": [4.3, 5.9, 7.0], "r²SCAN+rVV10": [4.3, 5.9, 7.0], "optB88-vdW": [4.7, 6.2, 7.2], "RPBE": [6.3, 7.5, 8.4], "range": [2.0, 1.6, 1.4], "range_without_RPBE": [0.4, 0.3, 0.2]}}, "backward": {"rev-vdW-DF2_zero_point_change_to_the_top_eV": -0.04, "rev-vdW-DF2_prefactor_over_the_top_at_300_°C_per_s": "2.1e+13", "log10_rate_constant_per_s": {"rev-vdW-DF2": [1.0, 3.2, 4.7], "r²SCAN+rVV10": [0.1, 2.4, 4.1], "optB88-vdW": [1.5, 3.6, 5.1], "RPBE": [3.7, 5.4, 6.7], "range": [3.6, 3.0, 2.6], "range_without_RPBE": [1.4, 1.2, 1.0]}}}, "in_rev-vdW-DF2": {"apart": {"Mo(OH)Cl4*": "Mo to 2 Mo and 2 Si; Cl to 1 Mo and 1 Si (×2); Cl to 1 Mo; O to 1 Mo", "MoCl4*": "Mo to 2 Mo and 2 Si; Cl to 1 Mo (×4)", "OH*": "O to 1 Mo and 1 Si"}, "along_the_path": {"before": {"eV_against_the_top_on_the_structures_mesh": -0.55, "parting_Mo1–O6_Å": 1.97, "bonded": "Mo to 2 Mo and 2 Si; Cl to 1 Mo and 1 Si; Cl to 1 Mo (×2)"}, "top": {"eV_against_the_top_on_the_structures_mesh": 0.0, "parting_Mo1–O6_Å": 3.25, "bonded": "Mo to 2 Mo and 2 Si; Cl to 1 Mo and 1 Si; Cl to 1 Mo (×2); O to 1 Mo"}, "after": {"eV_against_the_top_on_the_structures_mesh": -0.28, "parting_Mo1–O6_Å": 4.36, "bonded": "Mo to 2 Mo and 2 Si; Cl to 1 Mo (×3); O to 1 Mo"}}, "at_the_top": {"bonds_to_the_slab_Å": {"Mo1–Si(s)": [2.54, 2.57], "Mo1–Mo(s)": [3.13, 3.15], "Cl2–Si(s)": [2.72], "Cl2–Mo(s)": [2.94], "Cl3–Mo(s)": [2.46], "Cl5–Mo(s)": [2.46], "O6–Mo(s)": [2.03]}, "own_bonds_Å": {"Mo1–Cl2": 2.44, "Mo1–Cl3": 2.44, "Mo1–Cl4": 2.34, "Mo1–Cl5": 2.44, "O6–H7": 0.97}, "bader_charge_e": -1.4, "bader_charges_e": {"Mo1": 1.22, "Cl2": -0.51, "Cl3": -0.52, "Cl4": -0.51, "Cl5": -0.53, "O6": -1.1, "H7": 0.55}, "work_function_eV": {"clean": 4.45, "with_it": 5.45}, "d_band_centre_of_the_bonded_atoms_when_clean_eV": -0.11, "moment_of_the_cell_μB": 0.97, "largest_move_of_a_slab_atom_Å": 0.16, "wavenumbers_cm-1": "73i 38 60 70 78 121 126 139 150 156 180 241 250 261 280 288 300 352 458 607 3652", "structure_Å": "Mo1 0.00 0.00 2.16; Cl2 2.38 -0.44 2.46; Cl3 -0.49 -2.37 2.43; Cl4 -0.62 0.12 4.42; Cl5 0.37 2.39 2.43; O6 -3.19 0.59 1.97; H7 -3.34 1.30 2.61; Si(s) 1.31 -0.23 -0.03; Si(s) -1.30 0.25 -0.01; Mo(s) -0.42 -2.20 -0.02; Mo(s) 0.41 2.23 -0.02; Mo(s) 3.83 -0.71 -0.08; Mo(s) -3.84 0.76 0.05"}}, "run_times": ["a search for a fragment's poses with the learned potential PET-MAD (91 atoms): 695 s on 16 vCPUs (AMD EPYC).", "a search for a step's saddles with the learned potential PET-MAD (91 atoms): 1,061 s on 16 vCPUs (AMD EPYC).", "rev-vdW-DF2 search for a saddle and its ends in our DFT code, with the learned potential PET-MAD choosing the steps (91 atoms): 1,576 s on 16 vCPUs (Intel Xeon).", "rev-vdW-DF2 relaxation of a slab in our DFT code (84 atoms): 23 s on 16 vCPUs (AMD EPYC).", "rev-vdW-DF2 single point on a slab in our DFT code, with a search for lower electronic states, 3 runs (84 to 91 atoms): 23 to 593 s each on 16 vCPUs (AMD EPYC, Intel Xeon).", "r²SCAN+rVV10 single point on a slab in our DFT code, with a search for lower electronic states, 2 runs (84 to 91 atoms): 89 to 542 s each on 16 vCPUs (AMD EPYC, Intel Xeon).", "optB88-vdW single point on a slab in our DFT code, with a search for lower electronic states, 2 runs (84 to 91 atoms): 34 to 218 s each on 16 vCPUs (AMD EPYC).", "RPBE single point on a slab in our DFT code, with a search for lower electronic states, 2 runs (84 to 91 atoms): 37 to 163 s each on 16 vCPUs (AMD EPYC).", "searches for saddles and their ends with a learned potential, and not DFT (91 atoms): 19 s on one shared H100.", "rev-vdW-DF2 force constants of an adsorbate by finite differences in our DFT code, 2 runs (91 atoms): 334 to 697 s each on 16 vCPUs (AMD EPYC)."]}